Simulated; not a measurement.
{"formula": "La2MnNi2", "space_group": "Immm", "property": "relaxed structure and formation energy", "method": {"name": "r²SCAN", "program": "dft", "known_error": "On magnetic metals in our tests, it missed measured formation enthalpies by 0.08 eV per atom and volumes by 2% on average. Its competing phases and elements may have used any of our builds. Put on one zero, their energies agreed within 0.13 meV per atom in nine of ten, but about one magnetic run in fifty ended in another state."}, "notes": ["A learned potential took the relaxation's first steps, and DFT finished it. No distortion of lower symmetry was looked for, except any that an order of spins or orbitals brings, so the crystal may be unstable against one.", "The hull is built from a list of measured and predicted phases of these elements, in the same method. Most of those were relaxed by a learned potential and then loosely by DFT, which in a few left the potential's cell as it was.", "In our tests the cohesive energies of 22 transition metals missed by 0.4 eV per atom on average, and a compound carries its elements' errors in proportion.", "The states at the Fermi level are averaged over about 0.1 eV.", "Our list of phases has no other structure of this formula, so none was compared.", "r²SCAN can give a metal moments that are too large, or that the real one lacks, and can choose the wrong order."], "caution": "Some of these results are doubtful; see the notes after them.", "values": {"formation_energy_eV_per_atom": -0.189, "energy_above_hull_meV_per_atom": 54, "cohesive_energy_eV_per_atom": 4.27, "band_gap_eV": 0.0, "states_at_fermi_level_per_eV_per_atom": 0.77, "unenhanced_sommerfeld_coefficient_mJ_per_K2_per_mol_of_atoms": 1.82, "density_g_per_cm3": 7.17, "volume_Å3_per_atom": 20.85, "magnetic_order": "antiferromagnetic", "kind_of_order_is_decided_in_this_method": true, "net_moment_μB_per_formula_unit": 0.0, "dimensions_of_bonding": 3, "is_polar": false, "nearest_neighbours_Å": {"Mn–Ni": 2.55, "La–Ni": 2.92}, "neighbours": {"La": "6 Ni (2 at 2.92 and 4 at 3.12 Å), 4 Mn (2 at 3.25 and 2 at 3.40 Å) and 5 La (1 at 3.37 and 4 at 3.65 Å)", "Mn": "4 Ni at 2.55 Å and 8 La (4 at 3.25 and 4 at 3.40 Å) [icosahedron]", "Ni": "2 Mn at 2.55 Å, 2 Ni at 2.63 and 2.93 Å and 6 La (2 at 2.92 and 4 at 3.12 Å)"}, "lowest_mixture_of_other_formulas": [{"formula": "La7Ni3", "space_group": "P6_3mc", "share_of_atoms": 0.5, "formation_energy_eV_per_atom": -0.2, "structure_is_from": "the Materials Project"}, {"formula": "MnNi", "space_group": "Pm-3m", "share_of_atoms": 0.4, "formation_energy_eV_per_atom": -0.292, "structure_is_from": "the Materials Project"}, {"formula": "LaNi", "space_group": "Cmcm", "share_of_atoms": 0.1, "formation_energy_eV_per_atom": -0.264, "structure_is_from": "the Materials Project"}], "energy_above_that_mixture_meV_per_atom": 54}, "structure": {"cell": {"a": 4.368, "b": 5.556, "c": 8.59}, "sites": [["La", "4i", 0, 0, 0.304], ["Mn", "2b", 0, 0.5, 0.5], ["Ni", "4g", 0, 0.2368, 0]], "relaxed_in": "r²SCAN", "before_relaxation": {"source": "a calculated one from the Alexandria database", "space_group": "Immm", "cell": {"a": 4.315, "b": 5.445, "c": 8.721}, "sites": [["La", "4i", 0, 0, 0.3043], ["Mn", "2b", 0, 0.5, 0.5], ["Ni", "4g", 0, 0.2445, 0]]}}, "notes_on_the_results": {"notes": ["The formation energy is relative to double hcp La, antiferromagnetic δ-Mn (lower in r²SCAN than its usual form) and ferromagnetic fcc Ni.", "In its magnetic order, a distortion strains the crystal by up to 0.5%, which is averaged out in the structure that is given."]}, "run_times": {"relaxation_and_ground_state": ["The learned potential PET-OMat, first guess at the structure, which DFT may not use (5 atoms): 14 s on 4 vCPUs (AMD EPYC).", "r²SCAN single point, 4 runs (5 atoms, spin-polarised): from 14 s (120 k-points) to 52 s (864 k-points) on 4 vCPUs (Intel Xeon), summing to 2.0 min.", "r²SCAN single point, 6 runs (10 atoms, spin-polarised): from 7 s to 31 s (both of those: 288 k-points, light settings) on 16 vCPUs, summing to 91 s.", "r²SCAN relaxation, 2 runs (spin-polarised): 14 s (5 atoms, 432 k-points, 6 steps) and 27 s (10 atoms, 192 k-points, 7 steps) on 16 vCPUs (AMD EPYC).", "r²SCAN single point with band energies (10 atoms, 405 k-points, bands at 297 k-points, spin-polarised): 87 s on 16 vCPUs (Intel Xeon).", "Together these used 68 vCPU-minutes."]}}